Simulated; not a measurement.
{"formula": "K3Ni2O4", "space_group": "P2_1/m", "property": "magnetic ordering temperature, exchange couplings and magnons", "method": {"name": "r²SCAN+U (U = 2.4 eV on Ni) fit to collinear orders' energies, with a classical Monte Carlo", "program": "The DFT code and UppASD 6.0.2", "known_error": "On oxides and fluorides with a U it was mostly too low, and came within a quarter of the measured ordering temperature for 7 of 9 in our first test but only 1 of 11 in a second, where it gave 0.1 to 2 times the measured one, and it was far too high for a ferromagnetic iodide."}, "notes": ["These values belong to the calculated collinear order, which may well not be the real one, and another order would have others.", "The couplings are from the energies of collinear orders, with the relaxed crystal held. 17 runs were made, in cells of up to 36 atoms. The k-meshes have 45 to 90 points.", "The model leaves out anisotropy, which can hold a collinear order against a small gain.", "The Curie–Weiss temperature is much rougher than an ordering temperature, and can have the wrong sign where couplings compete.", "A coupling's neighbours are the number of such pairs that an atom of its first site has, on average.", "With the same couplings, quantum spins S would have mean-field and Curie–Weiss temperatures (S + 1)/S times as large as these classical ones.", "With a U the couplings and magnons may still be too strong. Classical spins order too low, which can hide that in the temperature.", "An element's sites are numbered as they come in the structure.", "The remaining notes are on the crystal's structure and ground state.", "In our tests on oxides, the gap in r²SCAN with a U missed measured ones by 0.5 eV on average, and was about as often too wide as too narrow.", "r²SCAN+U can choose the wrong magnetic order, or give one to a crystal that really has none.", "With a U, an order of the d orbitals can distort a crystal far more than it really does."], "caution": "Some of these results are doubtful; see the notes after them.", "structure": {"cell": {"a": 5.386, "b": 10.525, "c": 5.472, "beta": 112.19}, "sites": [["K", "2e", 0.2924, 0.25, 0.7078], ["K", "4f", 0.3472, 0.5719, 0.6472], ["Ni", "2a", 0, 0, 0], ["Ni", "2e", 0.9381, 0.25, 0.0745], ["O", "4f", 0.1378, 0.1159, 0.2772], ["O", "4f", 0.2602, 0.616, 0.1337]], "relaxed_in": "r²SCAN+U (U = 2.4 eV on Ni)", "starting_structure": "a measured one from the Crystallography Open Database"}, "values": {"curie_temperature_K": null, "mean_field_temperature_K": null, "curie_weiss_temperature_K": 3.2, "model_keeps_the_order": false, "magnon_bandwidth_meV": null, "mean_spins_with_what_they_induce_μB": {"Ni1": 1.0}, "chief_couplings": [{"pair": "Ni1–Ni1", "distance_Å": 5.26, "neighbours": 2, "J_meV": 0.44}, {"pair": "Ni1–Ni1", "distance_Å": 5.39, "neighbours": 2, "J_meV": 0.06}, {"pair": "Ni1–Ni1", "distance_Å": 5.47, "neighbours": 2, "J_meV": -0.02}, {"pair": "Ni1–Ni1", "distance_Å": 6.06, "neighbours": 2, "J_meV": -0.07}]}, "ground_state": {"method": "r²SCAN+U", "program": "dft", "energy_above_hull_meV_per_atom": 0, "magnetic_order": "ferromagnetic", "kind_of_order_is_decided_in_this_method": false}, "notes_on_the_results": {"notes": ["They are fitted to E = −Σ J e·e over pairs of unit vectors, so a positive J favours parallel spins. There are 7 couplings, out to 8.0 Å, which take in those of longer bonds. Of the couplings, 3 are too small to tell from none, and taken as none. The fit misses the energies by 0.01 meV per spin, where those energies span 1.1 meV per spin. One of the orders lies 0.17 meV per spin below the calculated order.", "All of one atom's couplings add up to: Ni1 +0.82 meV.", "Cooled in UppASD, the model ends in another collinear order, 0.17 meV per spin below this order. That gain is 29.4% of the cooled state's energy. In that state the Ni1–Ni1 pairs at 5.47 Å that are parallel in this order have a mean cosine of −1.00, and the Ni1–Ni1 pairs at 6.06 Å that are parallel in this order have a mean cosine of −1.00.", "In a classical Monte Carlo (UppASD) the cooled state orders at 2.6 K, against 4.5 K in mean field. Since that state isn't the collinear order that was calculated, neither of its temperatures is given as a value.", "The remaining notes are on the crystal's structure and ground state.", "The crystal's structure is within 0.1 Å of space group Cmcm.", "The crystal's relaxation began in space group Cmcm with 18 atoms in the primitive cell, and didn't keep that symmetry.", "The magnetic order is undecided, since the lowest states are too close to rank with confidence.", "The gap depends on the order: in r²SCAN+U and on the same k-points, another state, with opposed spins and no net moment, has a gap that is 0.06 eV wider."]}, "run_times": {"this_property": ["r²SCAN+U single point, 17 runs (spin-polarised): from 25 s (18 atoms, 90 k-points) to 80 s (36 atoms, 45 k-points) on 16 vCPUs (AMD EPYC), summing to 12 min.", "UppASD, classical Heisenberg Monte Carlo temperature scan with the model's ground state (2 spins and 8 couplings per cell, supercells of some thousands of spins): 18 s on 16 vCPUs (Intel Xeon).", "Together these used 3.3 vCPU-hours."]}}